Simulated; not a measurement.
{"material": "YAg on GaN(0001)", "family": "contacts to nitride semiconductors", "design": {"semiconductor": "GaN", "face": "(0001)", "contact": "YAg"}, "name": "YAg on GaN(0001)", "semiconductor": "GaN", "semiconductor_face": "(0001)", "contact": "YAg", "contact_structure": "relaxed from COD 1509564", "contact_space_group": "Pm-3m", "spin": "none, so any magnetic order is left out", "terminating_element": null, "segregated_element": null, "method": "Periodic cells of alternating semiconductor and contact, each with two interfaces and its own orientation of the contact, which takes the strain. The learned potential PET-MAD chose each cell's endings and arrangement. Our DFT code then relaxed all but the semiconductor's middle in r²SCAN (PAW, 480 eV). A barrier joins r²SCAN's Fermi level to the bulk's HSE06 band edges through the electrostatic potential in that middle, with spin–orbit coupling in the valence edge. It is the named face's, and the interface energy is the mean of that face's and the opposite one's. The interface energy is against the bulk semiconductor and the strained contact, whose strain energy is the learned potential's, at the chemical potentials given, which are in the middle of any range that is left free, and against the pure element for any added atoms. That with no reservoir has each cell at the potentials that favour it least, of those that the two crystals allow. A relaxation has settled once its forces are under 0.12 eV/Å and the next step promises under 0.03 eV, or once they are under 0.35 eV/Å and two steps have gained under 0.03 eV.", "check_against_measurements": {"summary": "This method failed its comparison with measurements on such contacts. Against published electron barriers of 13 contacts on GaN and AlN, it was 1.16 eV off (root mean square), though studies of n-type and p-type layers differ by more than that among themselves. Within one study, the difference between two contacts was 1.00 eV off, which is worse than the 0.42 eV of predicting none. AlGaN₂, BN, most compounds and interface energies are unchecked. That comparison came before the search was made to favour stoichiometric faces, and a rerun of most of its cases was still worse than predicting none. The calculated gaps of GaN and AlN are 3.15 and 5.61 eV, against a measured 3.43 (Liu et al., MRS Proceedings) and 6.02 (Physical Review B 82, 075208, 2010). So these values are this method's, and aren't known to be a real contact's.", "properties": {}}, "notes": ["with one cell, the barrier is that of the arrangement found, and another search could give a different one", "on this polar face the barrier is rough, as the potential's slope in the semiconductor's middle is followed in a straight line to the face", "every interface is clean and at 0 K; the search lets the outer 3 to 4 Å of each crystal mix, which for a reactive metal can take up most or all of the contact, as that may be only 11 Å thick", "the search is short and can miss the lowest arrangement, and the barriers have no image lowering or band bending", "the k-mesh is shifted to leave out the zone's centre, so states at a band's very edge aren't sampled; a negative barrier means that the Fermi level lies in the band, and its size is rough", "VASP supplied the band edges' small steps from the k-mesh to the true extrema, and the spin–orbit shift", "in choosing the cells, any more or less N than a stoichiometric face has was priced at whichever end of the semiconductor's range of chemical potentials favours it least", "the search could add or remove outer atoms, so the element that meets the contact needn't be the one that usually ends this face"], "electron_barrier_eV": 0.59, "hole_barrier_eV": 2.56, "hse06_band_gap_eV": 3.15, "interface_energy_J_per_m2": 0.07, "interface_energy_with_no_reservoir_J_per_m2": 0.58, "values_are": "means over the cells", "cells_without_a_result": 0, "barrier_standard_error_eV": 0.27, "barrier_standard_error_is": "from the 0.27 eV by which such a contact's cells usually scatter", "chemical_potentials_against_the_elements_eV": {"Ga": -0.65, "N": -0.65, "Y": -0.34, "Ag": -0.34}, "cells": [{"contact_face": "(111)", "contact_strains_percent": [-5.0, -5.0], "area_angstrom2": 61.6, "formula": "Ag15Ga55N59Y19", "electron_barrier_eV": 0.59, "hole_barrier_eV": 2.56, "interface_energy_J_per_m2": 0.07, "rough_electron_barrier_at_the_opposite_face_eV": 0.89, "depth_of_the_deepest_atom_whose_bonding_differs_from_the_bulks_angstrom": 5.2, "k_mesh": [4, 4, 1], "largest_force_eV_per_angstrom": 0.265, "relaxation_settled": true, "thickest_mixed_layer_angstrom": 1.1, "contact_atoms": 34, "contact_atoms_over_3.6_angstrom_from_the_semiconductors": 23, "structure_from_the_learned_potential": {"lattice_angstrom": [[-1.594, 8.284, 0.0], [-6.377, -5.523, 0.0], [0.314, 0.163, 36.272]], "species": ["Y", "Y", "Y", "Ag", "Ag", "Ag", "Y", "Y", "Y", "N", "N", "N", "N", "N", "N", "N", "Y", "Ga", "Ga", "Ga", "Ga", "Ga", "Ga", "N", "N", "N", "N", "N", "N", "N", "Ga", "Ga", "Ga", "Ga", "Ga", "Ga", "Ga", "N", "N", "N", "N", "N", "N", "N", "Ga", "Ga", "Ga", "Ga", "Ga", "Ga", "Ga", "N", "N", "N", "N", "N", "N", "N", "Ga", "Ga", "Ga", "Ga", "Ga", "Ga", "Ga", "N", "N", "N", "N", "N", "N", "N", "Ga", "Ga", "Ga", "Ga", "Ga", "Ga", "Ga", "N", "N", "N", "N", "N", "N", "N", "Ga", "Ga", "Ga", "Ga", "Ga", "Ga", "Ga", "N", "N", "N", "N", "N", "N", "N", "Ga", "Ga", "Ga", "Ga", "Ga", "Ga", "Ga", "Ga", "Ga", "Ga", "N", "N", "N", "Ga", "N", "Ga", "N", "N", "Ga", "N", "Ga", "Y", "N", "Y", "N", "Y", "N", "Ag", "Y", "Ag", "Ag", "Y", "Y", "Ag", "Ag", "Ag", "Y", "Y", "Y", "Ag", "Ag", "Ag", "Y", "Y", "Y", "Ag", "Ag", "Ag"], "cartesian_positions_angstrom": [[-4.69, -2.136, -15.635], [-2.245, 6.895, -15.465], [-3.273, 1.524, -15.15], [-5.955, 0.409, -14.699], [-0.382, 1.531, -14.723], [-3.868, 4.496, -14.754], [-6.61, -1.568, -12.424], [-2.93, -1.84, -12.346], [-6.507, 3.242, -12.496], [-4.776, -2.75, -11.016], [-3.158, -0.292, -10.838], [-5.059, 2.887, -10.883], [-1.348, 2.937, -10.851], [-3.209, 5.509, -10.728], [-6.366, -0.011, -10.737], [-7.956, 2.773, -10.748], [-3.187, 1.85, -10.396], [-1.618, 4.673, -9.999], [-4.788, -0.935, -10.042], [-4.812, 4.599, -10.047], [-6.338, -3.672, -10.078], [-1.508, -0.93, -10.016], [-6.419, 1.785, -10.007], [-4.796, 4.603, -8.123], [-4.779, -0.935, -8.118], [-1.603, 4.61, -8.082], [-6.361, -3.672, -8.141], [-3.187, 1.843, -8.107], [-1.578, -0.912, -8.091], [-6.372, 1.828, -8.087], [-1.604, 2.753, -7.464], [-3.199, 5.53, -7.446], [-3.182, 0.018, -7.462], [-4.783, -2.763, -7.443], [-6.374, -0.01, -7.44], [-4.765, 2.75, -7.453], [0.014, 0.012, -7.449], [-4.781, -2.761, -5.51], [-6.374, -0.001, -5.506], [-3.189, -0.004, -5.518], [-4.784, 2.765, -5.513], [0.001, 0.004, -5.512], [-1.587, 2.759, -5.517], [-3.191, 5.521, -5.511], [-6.376, -3.679, -4.86], [-1.593, 4.599, -4.865], [-4.778, -0.919, -4.862], [-6.374, 1.844, -4.863], [-1.595, -0.919, -4.865], [-3.186, 1.841, -4.87], [-4.782, 4.6, -4.86], [-6.377, -3.682, -2.917], [-1.594, 4.602, -2.917], [-4.783, -0.92, -2.917], [-6.377, 1.841, -2.917], [-1.594, -0.92, -2.917], [-3.188, 1.841, -2.917], [-4.783, 4.602, -2.917], [-4.783, -2.761, -2.277], [-6.377, 0.0, -2.277], [-3.188, 0.0, -2.277], [-4.783, 2.761, -2.277], [0.0, 0.0, -2.277], [-1.594, 2.761, -2.277], [-3.188, 5.522, -2.277], [-4.783, -2.761, -0.32], [-6.377, 0.0, -0.32], [-3.188, 0.0, -0.32], [-4.783, 2.761, -0.32], [0.0, 0.0, -0.32], [-1.594, 2.761, -0.32], [-3.188, 5.522, -0.32], [-6.377, -3.682, 0.32], [-1.594, 4.602, 0.32], [-4.783, -0.92, 0.32], [-6.377, 1.841, 0.32], [-1.594, -0.92, 0.32], [-3.188, 1.841, 0.32], [-4.783, 4.602, 0.32], [-6.377, -3.682, 2.277], [-1.594, 4.602, 2.277], [-4.783, -0.92, 2.277], [-6.377, 1.841, 2.277], [-1.594, -0.92, 2.277], [-3.188, 1.841, 2.277], [-4.783, 4.602, 2.277], [-4.783, -2.761, 2.917], [-6.377, 0.0, 2.917], [-3.188, 0.0, 2.917], [-4.783, 2.761, 2.917], [0.0, 0.0, 2.917], [-1.594, 2.761, 2.917], [-3.188, 5.522, 2.917], [-4.778, -2.773, 4.874], [-6.394, -0.025, 4.867], [-3.188, -0.003, 4.963], [-4.774, 2.776, 4.873], [0.034, 0.021, 4.928], [-1.614, 2.768, 4.874], [-3.21, 5.523, 4.94], [-6.394, -3.635, 5.65], [-1.616, 4.589, 5.525], [-4.822, -0.959, 5.487], [-6.336, 1.818, 5.601], [-1.552, -0.911, 5.243], [-3.196, 1.88, 5.508], [-4.815, 4.593, 5.566], [-6.459, 0.286, 7.726], [-3.256, -0.035, 7.893], [-5.141, -2.958, 7.864], [-3.211, 1.834, 7.552], [-4.936, 4.507, 7.615], [-4.884, -0.956, 7.538], [-1.39, 2.619, 7.904], [-1.644, 4.602, 7.551], [-5.142, 2.545, 7.863], [-6.422, 1.658, 9.181], [-1.797, -0.947, 8.615], [-3.271, 5.28, 8.487], [-6.459, -3.612, 9.27], [-0.145, -0.068, 9.256], [-7.198, 0.372, 10.87], [-2.927, 5.109, 10.401], [-2.467, -1.25, 10.971], [-1.904, 7.845, 11.4], [-6.08, -3.666, 11.487], [-3.99, -2.858, 11.865], [-4.913, 1.095, 12.996], [-3.953, 3.925, 11.953], [-1.126, 4.167, 13.415], [-2.23, 1.547, 13.416], [-7.965, 1.876, 13.684], [-4.445, -1.88, 13.784], [-3.488, 5.587, 15.092], [-5.769, 0.328, 15.484], [-6.286, -3.928, 15.259], [-7.712, -1.606, 16.372], [-2.655, 0.226, 16.051], [-5.166, 3.212, 15.823], [-4.618, -2.041, 16.959], [-8.02, 1.584, 16.872], [-3.117, 2.347, 18.187], [-3.711, 5.177, 18.395], [-5.607, 0.617, 18.494], [-6.338, -4.113, 18.457], [-7.485, -1.473, 20.011], [-2.547, -0.292, 18.941], [-5.639, 3.163, 20.332]]}, "structure_relaxed_in_r2scan": {"lattice_angstrom": [[-1.594, 8.284, 0.0], [-6.377, -5.523, 0.0], [0.222, 0.041, 36.148]], "species": ["Y", "Y", "Y", "Ag", "Ag", "Ag", "Y", "Y", "Y", "N", "N", "N", "N", "N", "N", "N", "Y", "Ga", "Ga", "Ga", "Ga", "Ga", "Ga", "N", "N", "N", "N", "N", "N", "N", "Ga", "Ga", "Ga", "Ga", "Ga", "Ga", "Ga", "N", "N", "N", "N", "N", "N", "N", "Ga", "Ga", "Ga", "Ga", "Ga", "Ga", "Ga", "N", "N", "N", "N", "N", "N", "N", "Ga", "Ga", "Ga", "Ga", "Ga", "Ga", "Ga", "N", "N", "N", "N", "N", "N", "N", "Ga", "Ga", "Ga", "Ga", "Ga", "Ga", "Ga", "N", "N", "N", "N", "N", "N", "N", "Ga", "Ga", "Ga", "Ga", "Ga", "Ga", "Ga", "N", "N", "N", "N", "N", "N", "N", "Ga", "Ga", "Ga", "Ga", "Ga", "Ga", "Ga", "Ga", "Ga", "Ga", "N", "N", "N", "Ga", "N", "Ga", "N", "N", "Ga", "N", "Ga", "Y", "N", "Y", "N", "Y", "N", "Ag", "Y", "Ag", "Ag", "Y", "Y", "Ag", "Ag", "Ag", "Y", "Y", "Y", "Ag", "Ag", "Ag", "Y", "Y", "Y", "Ag", "Ag", "Ag"], "cartesian_positions_angstrom": [[-4.736, -2.042, -15.579], [-2.131, 7.002, -15.452], [-3.224, 1.793, -14.967], [-5.847, 0.576, -14.636], [-0.359, 1.612, -14.677], [-3.789, 4.68, -14.742], [-6.948, -1.35, -12.573], [-2.955, -1.862, -12.325], [-6.574, 3.303, -12.47], [-4.74, -2.782, -10.918], [-3.166, -0.298, -10.823], [-5.067, 2.883, -10.879], [-1.344, 2.969, -10.876], [-3.195, 5.5, -10.695], [-6.395, -0.003, -10.716], [-7.974, 2.786, -10.717], [-3.184, 1.847, -10.49], [-1.611, 4.668, -9.965], [-4.825, -0.956, -10.084], [-4.804, 4.587, -10.026], [-6.341, -3.639, -10.095], [-1.518, -0.934, -10.012], [-6.426, 1.792, -10.016], [-4.794, 4.6, -8.086], [-4.785, -0.935, -8.12], [-1.606, 4.606, -8.045], [-6.369, -3.668, -8.127], [-3.188, 1.843, -8.144], [-1.581, -0.915, -8.074], [-6.374, 1.83, -8.077], [-1.611, 2.742, -7.473], [-3.203, 5.53, -7.44], [-3.192, 0.019, -7.491], [-4.789, -2.759, -7.452], [-6.368, -0.01, -7.447], [-4.762, 2.745, -7.468], [0.011, 0.016, -7.46], [-4.784, -2.761, -5.504], [-6.373, -0.002, -5.499], [-3.191, -0.001, -5.521], [-4.781, 2.761, -5.508], [0.003, 0.006, -5.507], [-1.593, 2.757, -5.512], [-3.193, 5.524, -5.494], [-6.379, -3.679, -4.868], [-1.595, 4.598, -4.872], [-4.778, -0.919, -4.869], [-6.375, 1.842, -4.872], [-1.597, -0.915, -4.874], [-3.188, 1.838, -4.875], [-4.785, 4.599, -4.868], [-6.377, -3.682, -2.917], [-1.594, 4.602, -2.917], [-4.783, -0.92, -2.917], [-6.377, 1.841, -2.917], [-1.594, -0.92, -2.917], [-3.188, 1.841, -2.917], [-4.783, 4.602, -2.917], [-4.783, -2.761, -2.277], [-6.377, 0.0, -2.277], [-3.188, 0.0, -2.277], [-4.783, 2.761, -2.277], [0.0, 0.0, -2.277], [-1.594, 2.761, -2.277], [-3.188, 5.522, -2.277], [-4.783, -2.761, -0.32], [-6.377, 0.0, -0.32], [-3.188, 0.0, -0.32], [-4.783, 2.761, -0.32], [0.0, 0.0, -0.32], [-1.594, 2.761, -0.32], [-3.188, 5.522, -0.32], [-6.377, -3.682, 0.32], [-1.594, 4.602, 0.32], [-4.783, -0.92, 0.32], [-6.377, 1.841, 0.32], [-1.594, -0.92, 0.32], [-3.188, 1.841, 0.32], [-4.783, 4.602, 0.32], [-6.377, -3.682, 2.277], [-1.594, 4.602, 2.277], [-4.783, -0.92, 2.277], [-6.377, 1.841, 2.277], [-1.594, -0.92, 2.277], [-3.188, 1.841, 2.277], [-4.783, 4.602, 2.277], [-4.783, -2.761, 2.917], [-6.377, 0.0, 2.917], [-3.188, 0.0, 2.917], [-4.783, 2.761, 2.917], [0.0, 0.0, 2.917], [-1.594, 2.761, 2.917], [-3.188, 5.522, 2.917], [-4.75, -2.742, 4.826], [-6.401, -0.042, 4.844], [-3.184, 0.005, 4.9], [-4.77, 2.77, 4.86], [0.011, 0.003, 4.883], [-1.606, 2.742, 4.896], [-3.205, 5.542, 4.906], [-6.338, -3.671, 5.582], [-1.638, 4.582, 5.497], [-4.782, -0.921, 5.492], [-6.362, 1.818, 5.537], [-1.578, -0.895, 5.571], [-3.204, 1.83, 5.54], [-4.8, 4.61, 5.511], [-6.471, 0.276, 7.674], [-3.378, -0.036, 8.435], [-5.231, -2.891, 7.714], [-3.322, 1.861, 7.563], [-4.993, 4.572, 7.542], [-4.952, -0.935, 7.473], [-1.725, 2.794, 8.117], [-1.697, 4.638, 7.525], [-5.131, 2.642, 7.827], [-6.584, 1.847, 8.976], [-1.643, -0.901, 7.575], [-3.358, 5.506, 8.301], [-6.637, -3.594, 9.054], [-0.238, 0.062, 8.461], [-7.413, 0.681, 10.753], [-3.144, 5.487, 10.214], [-2.684, -1.009, 11.162], [-2.1, 7.951, 11.605], [-6.248, -3.71, 11.311], [-4.172, -2.801, 11.833], [-4.95, 1.198, 12.961], [-4.049, 4.088, 11.753], [-1.228, 4.317, 13.205], [-2.326, 1.828, 13.506], [-8.064, 1.886, 13.723], [-4.669, -2.021, 13.807], [-3.635, 5.634, 15.055], [-5.851, 0.331, 15.404], [-6.397, -3.983, 15.319], [-7.825, -1.606, 16.202], [-2.768, 0.188, 16.053], [-5.244, 3.201, 15.768], [-4.764, -2.054, 16.936], [-8.097, 1.591, 16.838], [-3.185, 2.412, 18.181], [-3.774, 5.269, 18.247], [-5.651, 0.617, 18.421], [-6.496, -4.095, 18.388], [-7.529, -1.458, 19.877], [-2.643, -0.245, 19.028], [-5.641, 3.222, 20.124]]}}], "notes_on_the_results": {"notes": ["the search could add or remove atoms at the chemical potentials given, as if from a reservoir, and the interface energy includes what that gained; had the two crystals been their only source, with pure elements left over, the same cells would give 0.58 J/m², or less if those elements reacted in turn"]}, "run_times": ["structure search with the learned potential PET-MAD (148 atoms): 668 s on 16 vCPUs (AMD EPYC).", "r²SCAN relaxation in our DFT code (148 atoms): 490 s on 16 vCPUs (Intel Xeon).", "r²SCAN single point in our DFT code (148 atoms): 1,410 s on 16 vCPUs (Intel Xeon)."]}